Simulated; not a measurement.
{"property": "hyperfine couplings of a paramagnetic defect, as ESR and ENDOR would see them", "host": "monoclinic ZrO₂", "formula": "ZrO2", "defect": "Re on a site of Zr", "symbol": "Re_Zr", "charge": -1, "spin_S": "1", "method": "HSE06 in the plane-wave PAW program VASP 6.6.1 (a patched build), in a supercell at a fixed spin. The starting structure and the spin came from an earlier search over sites, shapes and spins, in r²SCAN and HSE06 in our DFT code.", "no_result": "Its calculation didn't finish. So it has no couplings here, which says nothing of the real defect's.", "run_times": ["an HSE06 relaxation and hyperfine couplings in VASP, with no result as it passed its time limit: 60,004 s on 16 vCPUs (Intel Xeon).", "a rough start in PBEsol or PBEsol+U and an HSE06 relaxation of the other state, in VASP (144 atoms): 35,623 s on 16 vCPUs (AMD EPYC)."]}